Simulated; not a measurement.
{"formula": "SrAuAl", "space_group": "P-6m2", "property": "optical response and colour of a metal", "method": {"name": "r²SCAN", "program": "dft", "known_error": "In our tests on 21 metals, its reflectance near 633 nm missed the measured one by 4 percentage points in the median, but by 19 to 28 in copper, TiN and AuAl₂, and in an earlier test by 38 in VN."}, "notes": ["The spectrum is that of independent particles, without local fields or spin–orbit coupling. The free electrons' damping isn't calculated, but taken as 0.1 eV. The transitions between bands are smeared by 0.1 eV, and their lifetimes, which would smooth peaks and dips, are left out.", "A reflectance is a flat surface's at normal incidence, and the colour is that of its mirror reflection in daylight. They and ε are means over polarisations. The film is free-standing and has that mean ε, and the sunlight is AM1.5G. The sphere is far smaller than the wavelength, and a value for a range is a mean over photon energy.", "r²SCAN puts the filled d bands of Au too high, so any transitions from them begin too low, in a true metal by some tenths of an eV.", "The lowest plasmon is taken as the first energy at which ε₁ rises through zero with an ε₂ under 2, or under 5 if that zero is sharp. The strongest peak of energy loss can lie far higher."], "caution": "The crystal's structure or ground state is in some doubt; see the notes after the results.", "values": {"unscreened_plasma_energy_of_free_electrons_eV": 5.56, "least_unscreened_plasma_energy_over_polarisations_eV": 4.94, "polarisation_of_plasmon_and_onset": "across c", "lowest_plasmon_eV": 3.43, "interband_onset_eV": null, "width_of_clear_window_above_plasmon_eV": 0.0, "reflectance_percent": {"450 nm": 61, "550 nm": 60, "633 nm": 68, "650 nm": 69}, "permittivity_at_633_nm": {"ε1": -12, "ε2": 9.4}, "interband_ε2": {"0.5 eV": 39, "0.75 eV": 32, "1 eV": 13, "1.25 eV": 18, "1.5 eV": 15, "2 eV": 8.2, "3 eV": 2.3, "5 eV": 5.2}, "plasmonic_quality_−ε1/ε2_at_633_nm": 1.3, "colour_CIELAB": {"L*": 83, "a*": 3, "b*": 1, "C*": 3}, "sunlight_absorbed_by_an_opaque_piece_percent": 30, "daylight_through_a_10_nm_film_percent": 48, "width_of_hyperbolic_range_eV": 0.0, "absorption_of_a_small_sphere_in_water_um2_per_um3": {"400 to 700 nm": 41, "700 to 1350 nm": 7.5}, "mean_interband_ε2_from_800_to_2500_nm": 23}, "structure": {"cell": {"a": 4.504, "c": 4.424}, "sites": [["Sr", "1a", 0, 0, 0], ["Au", "1d", "1/3", "2/3", 0.5], ["Al", "1f", "2/3", "1/3", 0.5]], "relaxed_in": "r²SCAN", "starting_structure": "a calculated one from the Alexandria database"}, "ground_state": {"method": "r²SCAN", "program": "dft", "energy_above_hull_meV_per_atom": 48, "magnetic_order": "none"}, "notes_on_the_results": {"notes": ["The free electrons' plasma energy is 5.56 eV (5.8 across c and 4.9 along c). The plasmon is given for light polarised across c, where the crystal conducts best. With the transitions between bands, the lowest plasmon lies at 3.43 eV, where that polarisation's ε₁ rises through zero and ε₂, with the free electrons' part, is 1.3. By axis, the lowest plasmons are: 3.43 eV across c and 2.14 eV along c.", "Up to 8 eV, the mean ε₂ of the transitions between bands has a local peak of 5.4 at 5.7 eV. For light polarised across c, the ε₂ of the transitions between bands is already over 1 at 0.3 eV, the lowest energy that is looked at, so no onset is given. It is over 1 at the plasmon, so no clear window, in which it would stay under 1, opens there.", "At 633 nm, by axis, ε is −17 + 13i across c and −2.2 + 2.1i along c. Depending on the polarisation, it reflects 76% across c and 51% along c, a contrast of 25 points.", "Between 0.5 and 5 eV, a small sphere of it in water absorbs with its most prominent peak at 3.12 eV, where its cross-section for each volume is 169 μm² per μm³ and ε is −3.3 + 1.4i for the polarisation that absorbs most. The sphere's plasmon needs ε₁ near −3.5 and a small ε₂.", "From 2.14 eV to 3.42 eV, ε₁ is negative for one polarisation and positive for another, and that is the widest of several such stretches. But to count as hyperbolic it has to be larger in size than ε₂ in both, and no such range is 0.05 eV wide. Within that stretch it comes nearest at 3.24 eV, where ε is −2.2 + 1.1i across c and 3.2 + 4.4i along c.", "The remaining notes are on the crystal's structure and ground state.", "The crystal lies 48 meV per atom above another structure of this formula, one from Alexandria in space group P2_13."]}, "run_times": {"this_property": ["r²SCAN single point with independent-particle optics (3 atoms, 10×10×10 k-mesh, 45 bands, k·p interpolation between the k-points): 25 s on 4 vCPUs (Intel Xeon)."]}}